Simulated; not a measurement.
{"formula": "CeRhAs", "space_group": "Pnma", "property": "surface energy and band edges", "of": {"face": "(1 0 0)", "termination": "Ce, with As at 1.63 Å beneath it as cut"}, "method": {"name": "r²SCAN on a slab", "program": "dft"}, "notes": ["The cut parts a slightly buckled plane of atoms, and a face that ends in the whole plane can have very different values.", "The slab is bare and stoichiometric. A learned potential (PET-OMat) chose its cut and starting positions, from which r²SCAN relaxed it, with its middle held.", "The remaining notes are on the crystal's structure and ground state.", "r²SCAN leaves the 4f electron of trivalent Ce at the Fermi level, which can make an insulator a metal. A partly filled 4f shell has several states in r²SCAN, and a calculation can end in one that is up to 0.1 eV per atom above the lowest.", "In our tests on intermetallic compounds and pnictides of trivalent Ce, HSE06 closed so narrow a gap in about half, and widened it in most others. So the gap in r²SCAN can be too wide as well as too narrow, and the crystal may be a metal.", "r²SCAN can choose the wrong magnetic order, or give one to a crystal that really has none."], "caution": "Some of these results are doubtful; see the notes after them.", "values": {"surface_energy_J_per_m2": null, "ionisation_energy_eV": null, "electron_affinity_eV": null}, "structure": {"cell": {"a": 7.688, "b": 4.431, "c": 7.137}, "sites": [["Ce", "4c", -0.0091, 0.25, 0.2314], ["Rh", "4c", 0.2551, 0.25, 0.557], ["As", "4c", 0.2792, 0.25, 0.9053]], "relaxed_in": "r²SCAN", "starting_structure": "a measured one from the Crystallography Open Database", "slab": {"atoms": 72, "thickness_A": 23.1, "surface_cell": {"a": 8.39, "b": 8.41, "gamma": 116.3}}}, "ground_state": {"method": "r²SCAN", "program": "dft", "energy_above_hull_meV_per_atom": 0, "magnetic_order": "antiferromagnetic"}, "notes_on_the_results": {"notes": ["More than 3.5 Å below the face, neighbouring atoms move 0.5 Å against each other as the slab relaxes, so it may no longer be a piece of this crystal. So its figures are unreliable, and none is given as a value.", "The cut breaks 19.0 Ce–As (3.09 to 3.21 Å) and 19.0 Ce–Rh (3.09 to 3.21 Å) bonds per nm², besides 6.3 Ce–Ce (3.85 Å) contacts, for the two new faces together."], "on_the_method": {"known_error": "None applies, since it gives no value."}}, "run_times": {"this_property": ["The learned potential PET-OMat, first guess at the structure, which DFT may not use (24 atoms): 12 s on 4 vCPUs (Intel Xeon).", "The learned potential PET-OMat, screening and relaxations of candidate slabs, 3 runs (at most 96 atoms): from 86 s (1 face) to 8.0 min (13 faces) on 16 vCPUs, summing to 11 min.", "r²SCAN relaxation in a fixed cell, 8 runs (spin-polarised, cell with vacuum): from 85 s (48 atoms, 9 k-points, 6 steps) to 92 min (48 atoms, 20 k-points, 16 steps) on 16 vCPUs (Intel Xeon), summing to 2.3 h.", "r²SCAN single point, 8 runs (spin-polarised): from 2.5 min (24 atoms, 441 k-points) to 13 min (48 atoms, 35 k-points, cell with vacuum) on 16 vCPUs (Intel Xeon), summing to 51 min.", "HSE06 single point with band energies, 2 runs (24 atoms, 20 k-points, bands at 3 k-points, spin-polarised): 40 to 63 min each on 32 vCPUs (Intel Xeon).", "PBEsol+U single point, with its SCF unconverged (24 atoms, 6 k-points, spin-polarised): 2.7 min on 4 vCPUs (AMD EPYC).", "PBEsol+U single point, 2 runs (24 atoms, 6 k-points, spin-polarised): 2.6 to 9.3 min each on 4 vCPUs (AMD EPYC).", "PBEsol+U search for the lowest filling of the orbitals (24 atoms, 6 k-points, spin-polarised, light settings): 3.3 min on 4 vCPUs (AMD EPYC).", "r²SCAN single point with band energies, 2 runs (24 atoms, bands at 1 k-point, spin-polarised): 16 s (20 k-points) and 41 s (48 k-points) on 16 vCPUs (Intel Xeon).", "Together these used 110 vCPU-hours.", "These runs were for 3 cuts of its faces together."]}}